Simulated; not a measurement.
{"film": "amorphous In–Ga oxide (In:Ga = 1:5)", "defect": "an oxygen vacancy", "method": "Plane-wave PAW DFT in VASP 6.6.1, with the potentials In_d, Ga_d_GW, Zn, O and H, at 450 eV, in a periodic amorphous cell of about 72 metal atoms, made self-consistent at the one k-point (¼, ¼, ¼). Each run begins with a rough one in PBEsol, which in a charged cell gives a BRMIX warning, as it starts from neutral atoms. Every run is a single point at a structure that r²SCAN relaxed in our DFT code, in a cell that a learned potential had quenched. A defect's structure is a minimum from a search about one site. It needn't be the lowest there, nor its charge the stable one. The cell has one defect for about 100 O, and a uniform background cancels any charge. Its O are matched to the perfect film's by the least movement, which also names any vacant site, and a distance from the defect is from the nearest of that site and its H. r²SCAN and LAK are meta-GGAs, and HSE06 is a screened hybrid. A quadrupole coupling, as NMR sees it, is C_Q = eQV_zz/h, where V_zz is the largest principal value in size of the electric field gradient at the nucleus, with the atoms at rest and no spin. η is that tensor's asymmetry, from 0 to 1, and near 1 the sign of C_Q means little. Q is 2.85783 for ²H, −25.58 for ¹⁷O, 772 for ¹¹⁵In, 107 for ⁷¹Ga and 122 for ⁶⁷Zn, in mb (Pyykkö, Mol. Phys. 116, 1328, 2018), the last good to 8%. The cores are frozen, so their polarisation is left out. The atoms described are any H, any hydroxyl's O, the nearest metal to any H on metal and, where electrons are trapped, the nearby metal or pair of metals whose spheres gain most s electrons in r²SCAN. Beside an H, those must also match the metals that hold the electrons in our DFT code. If that leaves no O or no metal, the most changed one is added, which is that within 4 Å whose 1s level the defect moves most, up or down. In, Ga and Zn count as bonded to O within 2.65, 2.35 and 2.5 Å, and to H within 2.45, 2.2 and 2.25, and H to O within 1.3.", "film's_making": "The film is modelled by 8 cubic, periodic and stoichiometric cells of 180 atoms, with no surface and no hydrogen of their own. A learned potential cooled each from a melt, at 10 K/ps from 1,900 to 700 K, at no pressure. r²SCAN relaxed the cells to zero pressure, though a cube keeps a shear stress of about 1 GPa, and aged them: it put a vacancy (neutral, and +2) or a proton at each O, or a hydride beside each metal atom, relaxed, undid that and relaxed again, and kept any form that was over 0.04 eV lower with no O–O or metal–metal bond. A wider search can still find lower ones. A sputtered or ALD film isn't made so, and its structure may differ.", "known_errors": "Against PySCF's r²SCAN with all electrons in 11 small molecules, the gradients at In, Ga and Zn were on average 10 to 12% too small with the usual potentials, and 2 to 4% with semicore ones, which free the next s and p shells. With either they were about 4% too small at O, and 3% too large at H. In four cells of amorphous InGaZnO₄, semicore potentials raised In's by 10%, Ga's by 9% and Zn's by 4%. No value here is corrected for that. In five defects' cells with the usual potentials, a cutoff of 600 eV or four k-points moved an element's in r²SCAN by under 1% on average. No larger cell was tried, and no second code has repeated a film.", "lab_check": "Against seven measured couplings of Zn, Ga and O in crystalline oxides and hydroxides, r²SCAN's median miss was 20%, which misses our bar of 15%, LAK's 20% and HSE06's 18%. r²SCAN's were 20 to 26% too small at three Ga, 43% at the one Zn, and up to 17% too large at three O. With semicore potentials, which we tried afterwards, its median miss was 18%. We found none at In or H, or in a film.", "series": "Quadrupole couplings: oxygen vacancies in amorphous In–Ga oxide (In:Ga = 1:5)", "cell": {"name": "cell 6, site 127", "atoms_with_no_defect": "In12 Ga60 O108", "side_Å": 13.13, "film's_density_g/cm³": 5.5}, "charge": "0", "metals_about_the_vacant_site_in_the_perfect_film": "InGa2", "atoms_within_4_Å_of_the_defect_or_described_below,_by_their_numbers_in_this_cell,_xyz_in_Å": "the vacant site: 0.00 0.00 0.00; Ga 63: 0.06 0.60 -1.24; In 7: -0.34 1.54 1.21; O 104: 1.65 -0.06 -2.12; Ga 13: 0.62 -2.62 0.23; O 100: -0.98 -2.38 1.09; Ga 41: 2.60 -0.03 1.21; O 176: 2.11 -1.81 0.79; O 135: -1.25 0.25 -2.59; O 73: 1.50 0.66 2.45; O 143: 0.02 2.40 -1.75; O 114: 0.62 -2.67 -1.58; O 158: -1.44 0.30 2.82; O 144: 3.01 1.22 -0.07; O 165: -3.12 0.93 0.21; Ga 42: -1.26 -1.49 2.70; O 137: 1.13 3.29 0.52; Ga 68: 2.18 -2.00 -2.48; O 148: -2.02 3.22 1.01", "nuclei": [{"nucleus": "¹⁷O of atom 165", "is": "the most changed O within 4 Å", "neighbours_(and_how_many_O_each_metal_has)": "Ga at 1.78 Å (4 O), Ga at 1.79 Å (4 O)", "from_the_defect_Å": 3.26, "in_the_perfect_film": "Ga at 1.83 Å (4 O), Ga at 1.84 Å (4 O), In at 2.19 Å (6 O)", "moved_from_there_Å": 0.1, "in_the_perfect_film_in_r²SCAN": {"C_Q_MHz": 5.87, "η": 0.26}, "C_Q_MHz": {"r²SCAN": 5.28, "LAK": 4.92, "HSE06": 5.48}, "η": {"r²SCAN": 0.68, "LAK": 0.69, "HSE06": 0.69}}, {"nucleus": "¹¹⁵In of atom 7", "is": "a metal with a share of the trapped electrons", "neighbours": "O at 2.14, 2.31, 2.38, 2.38 and 2.39 Å; nearest metal Ga at 2.66 Å", "from_the_defect_Å": 1.99, "in_the_perfect_film": "O at 2.12, 2.14, 2.19, 2.21, 2.22 and 2.25 Å; nearest metal Ga at 2.95 Å", "moved_from_there_Å": 0.78, "s_electrons_gained_in_r²SCAN": 0.13, "in_the_perfect_film_in_r²SCAN": {"C_Q_MHz": -119, "η": 0.17}, "C_Q_MHz": {"r²SCAN": -395, "LAK": -404, "HSE06": -419}, "η": {"r²SCAN": 0.2, "LAK": 0.19, "HSE06": 0.19}}, {"nucleus": "⁷¹Ga of atom 63", "is": "a metal with a share of the trapped electrons", "neighbours": "O at 1.88, 1.91 and 1.93 Å; nearest metal In at 2.66 Å", "from_the_defect_Å": 1.38, "in_the_perfect_film": "O at 1.86, 1.86, 1.90, 1.91 and 2.14 Å; nearest metal Ga at 2.92 Å", "moved_from_there_Å": 0.53, "s_electrons_gained_in_r²SCAN": 0.12, "in_the_perfect_film_in_r²SCAN": {"C_Q_MHz": -16.0, "η": 0.83}, "C_Q_MHz": {"r²SCAN": -16.8, "LAK": -18.3, "HSE06": -17.5}, "η": {"r²SCAN": 0.56, "LAK": 0.51, "HSE06": 0.54}}], "other_atoms_within_4_Å": {"columns": "the atom (and its neighbours), its distance from the defect in Å, C_Q in MHz in the perfect film in r²SCAN, the same here in r²SCAN, LAK and HSE06, and η here in r²SCAN", "rows": ["O 104 (Ga4) 2.68 -2.63 -2.60 -2.44 -2.69 0.97", "Ga 13 (4 O) 2.70 -10.5 19.1 19.2 19.7 0.33", "O 100 (Ga3) 2.80 4.86 4.12 3.85 4.24 0.07", "Ga 41 (4 O) 2.86 24.7 26.0 26.1 26.9 0.70", "O 176 (Ga3) 2.89 5.29 5.50 5.11 5.71 0.11", "O 135 (InGa2) 2.89 5.51 4.99 4.62 5.22 0.70", "O 73 (In2Ga, was InGa2) 2.95 4.76 3.73 3.50 3.93 0.69", "O 143 (InGa2) 2.97 4.84 -4.07 -3.89 -4.21 0.92", "O 114 (Ga3) 3.16 4.06 4.07 3.76 4.23 0.18", "O 158 (InGa2) 3.18 6.06 6.03 5.70 6.24 0.47", "O 144 (Ga3) 3.25 5.48 6.00 5.69 6.17 0.19", "Ga 42 (4 O) 3.33 11.3 -19.6 -19.5 -20.6 0.65", "O 137 (InGa2, was Ga2) 3.52 5.05 5.37 5.07 5.50 0.08", "Ga 68 (5 O) 3.86 -10.5 -7.0 -7.0 -7.4 0.74", "O 148 (InGa2) 3.93 -5.02 5.84 5.52 5.98 0.73"]}, "run_times": ["r²SCAN ground state, with core levels and field gradients, in VASP, 2 runs (179 to 180 atoms): 589 to 748 s each on 16 vCPUs (Intel Xeon).", "LAK ground state, with core levels and field gradients, in VASP (179 atoms): 1,007 s on 16 vCPUs (AMD EPYC).", "HSE06 ground state, with core levels and field gradients, in VASP (179 atoms): 4,240 s on 16 vCPUs (AMD EPYC)."]}